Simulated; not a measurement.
{"formula": "NaTlMoBr6", "space_group": "P-31c", "property": "refractive index and optical absorption", "method": {"name": "r²SCAN+U+rVV10 by independent particles, moved to HSE06's gap, without excitons, local fields, phonons or spin–orbit coupling", "program": "dft", "known_error": "We have no test on magnets, and in our tests on 54 other crystals with direct gaps over 1.2 eV, it missed the refractive index measured below the gap by 3% on average."}, "notes": ["Spin–orbit coupling, which is left out, may change the gap and this spectrum.", "The onsets share the error of HSE06's gap. In our one test on a magnet of a 4d or 5d metal HSE06's gap was about 2 eV wider than the measured one, and in 44 magnetic insulators of 3d metals it missed by 0.7 eV on average.", "Coordinates of k are in the reciprocal axes of the conventional cell.", "The remaining notes are on the crystal's structure and ground state.", "r²SCAN+U+rVV10 can choose the wrong magnetic order, or give one to a crystal that really has none."], "caution": "The crystal's structure or ground state is in some doubt; see the notes after the results.", "values": {"refractive_index_at_long_wavelengths": 2.35, "electronic_permittivity": 5.51, "refractive_index_at_589_nm": 2.22, "refractive_index_at_589_nm_by_polarisation": {"across c": 2.32, "along c": 2.24}, "birefringence_at_long_wavelengths": 0.133, "birefringence_at_589_nm": 0.073, "abbe_number": null, "onset_of_direct_absorption_at_1_per_μm_eV": 1.18, "onset_above_band_gap_eV": 0.02, "onset_of_direct_absorption_at_10_per_μm_eV": 1.18, "direct_absorption_at_589_nm_per_μm": 23, "efficiency_of_an_ideal_solar_cell_0.5_μm_thick_by_direct_absorption_percent": 19.6}, "structure": {"cell": {"a": 7.194, "c": 12.134}, "sites": [["Na", "2c", "1/3", "2/3", 0.25], ["Tl", "2a", 0, 0, 0.25], ["Mo", "2d", "2/3", "1/3", 0.25], ["Br", "12i", 0.0358, 0.3731, 0.6242]], "relaxed_in": "r²SCAN+U+rVV10 (U = 2.7 eV on Mo)", "starting_structure": "a calculated one from the Alexandria database"}, "ground_state": {"method": "r²SCAN+U+rVV10", "program": "dft", "energy_above_hull_meV_per_atom": 26, "magnetic_order": "antiferromagnetic"}, "notes_on_the_results": {"notes": ["Every transition is moved up by 0.49 eV, which makes the least direct gap 1.18 eV, as in HSE06. That is also its band gap, to within 0.02 eV.", "The transition across r²SCAN+U+rVV10's least direct gap, at a point near k = (0.31, −0.16, 0.23), is weak: its Kane energy 2|p|²/m is 0.17 eV, as a mean over polarisations (0.21 across c and 0.10 along c). No transition at that point up to 3.0 eV higher has a mean Kane energy of 1 eV. But absorption is strong just above that gap, so the transition across the least direct gap doesn't describe the edge.", "Up to 8 eV, the mean ε₂, smoothed by 0.1 eV, has 6 peaks, of which the lowest in energy and the most prominent are 4.5 at 2.1 eV, 2.3 at 3.9 eV, 5.2 at 6.0 eV and 5.9 at 7.1 eV.", "Light of 589 nm lies above the direct gap, so the index there is the real part of a complex one, which we haven't tested and which can change fast with the wavelength. The mean index doesn't rise from 656 nm to 486, where it is 2.83 and 2.16, so it has no Abbe number.", "Sunlight (AM1.5G) offers 41.8 mA/cm² above the band gap of 1.16 eV, of which a film 500 nm thick on a mirror, with no reflection at its front, absorbs 24.8. With only the radiative loss of a perfect absorber with that gap, a film's efficiency would be 19.6%.", "In a magnet one shift for all transitions is crude, and those within an ion's own shell, which colour many such crystals, are missing. Local fields would lower the index and the absorption most for light polarised perpendicular to its layers. In our tests on four layered semiconductors, that index less the one within the layers was 0.2 to 0.6 too high, so a large birefringence may be half the real one, and a small one many times too small or of the wrong sign. With Tl, spin–orbit coupling could lower the edge by anything from almost nothing to about 1.2 eV, and no value from this spectrum is corrected for that. If p, d or f levels of Tl form a band edge, spin–orbit coupling mixes them, which can brighten a weak or forbidden transition, though not one that parity forbids.", "The remaining notes are on the crystal's structure and ground state.", "The crystal's relaxation moved far from the starting structure.", "The gap in r²SCAN+U+rVV10 may be too narrow, but a U on Mo or W can also open a gap in a crystal that is really a metal."]}, "run_times": {"this_property": ["HSE06 single point with band energies (18 atoms, 18 k-points, bands at 8 k-points, spin-polarised): 4.8 min on 16 vCPUs (Intel Xeon).", "r²SCAN+U+rVV10 single point with independent-particle optics (18 atoms, 75 k-points, 183 bands, k·p interpolation between the k-points, spin-polarised): 6.2 min on 16 vCPUs (Intel Xeon).", "r²SCAN+U+rVV10 single point with independent-particle optics (18 atoms, 75 k-points, 1 k-point for the optics, 39 empty bands, spin-polarised): 3.1 min on 16 vCPUs (Intel Xeon).", "Together these used 3.8 vCPU-hours."]}}